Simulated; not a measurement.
{"fragment": "Cu(iPr-amd)", "formula": "CuC8H17N2", "abbreviations": {"iPr-amd": "N,N'-diisopropylacetamidinate, C8H17N2"}, "face": "Cu(111)", "about": "Part of a network of reactions for the thermal atomic layer deposition of Cu on itself. The slab was cut from the crystal at rev-vdW-DF2's lattice (a = 3.608 Å), and is 6.2 Å thick, with its lowest 50% of atoms held. In rev-vdW-DF2's tests of this slab with Cl, CO and an adatom, a finer k-mesh than the energies' moved an energy of adsorption by up to 0.02 eV (1.4%), a wider cell (where the site was the same) by 0.03 eV (2.2%), and more held layers by 0.04 eV (3.0%), where the percentages are of those energies' mean size.", "method": "Plane-wave PAW DFT. rev-vdW-DF2 made the structures and vibrations, from starts that learned potentials proposed, and r²SCAN+rVV10, optB88-vdW and RPBE are single points on those structures. optB88-vdW is close kin to rev-vdW-DF2, so their agreement shows little, and RPBE has no dispersion, so it binds large fragments too weakly. A star marks what is adsorbed. Each fragment is alone in its cell on a clean face, where a film that grows is crowded and rough. Energies are electronic, with no zero-point energy unless they say so. The slab is Cu100, with its lowest 50 atoms held, in a cell of 1.41 nm² by 25 Å, with a dipole correction. Its k-mesh is 2×2 shifted for structures and 3×3 shifted for energies, which are extrapolated from a Gaussian smearing of 0.2 eV. Each energy had a search for lower electronic states. rev-vdW-DF2's also tested for a magnet, and the other methods have spin only where it found one. Free molecules and solids were relaxed in rev-vdW-DF2 too, in cells and meshes of their own, and each method has one cutoff for them and the slab. Atoms count as bonded within 1.22 times the sum of their covalent radii plus 0.1 Å, and hollows of different stacking aren't told apart. Wavenumbers are with the slab held still, so by the reduced mass the stretch of a bond to one of its atoms is too low, by up to about half where that atom is much the lighter.", "search": "The learned potential PET-MAD relaxed 112 starts, which were made by bringing the free molecule down onto the face, and as that could put its centre on the slab, 72 more that were docked. It then tried 96 changes to the lowest. Another learned potential relaxed 144 more starts. DFT relaxed 4 of the proposed structures.", "known_errors": ["Against 9 binding energies of H, O and small molecules on Ru, Rh and Ir, derived from measurements, the mean absolute error was 0.33 eV (29% of the mean size) in rev-vdW-DF2, 0.49 (43%) in r²SCAN+rVV10, 0.33 (29%) in optB88-vdW and 0.29 (25%) in RPBE. In rev-vdW-DF2, all of them were too strong. RPBE's error is mostly that of NH₃ and two alkanes, which it binds too weakly or not at all. In rev-vdW-DF2, 7 differences between them of over 0.2 eV (0.61 on average) were 25% off, and 100% had the right sign. So rev-vdW-DF2 missed our pass mark (0.2 eV and 25%, with differences under 50% off and 85% right in sign). Trends between faces are barely tested. No measured case had a halogen, a precursor or a large ligand, or was on Mo or a compound.", "In all 26 whole reactions that were checked against tabulated enthalpies (of metal halides, carbonyls and RuO₄), all four methods put the way from the gaseous precursor to the film too far uphill, by a mean 1.6 to 1.9 eV a molecule (47% to 57% of the mean size). Their spread doesn't show this error, and how it's shared among the steps is unknown.", "A random 75 early fragments were searched again, about three times as hard and from another seed. In rev-vdW-DF2 that found a state over 0.1 eV lower (3% of a mean formation energy) in 6 of them, by at most 0.8 eV. The larger ones among them had had about 50 to 65 starts on PET-MAD, where later ones have 112."], "adsorption_energy_eV": {"reaction": "Cu(iPr-amd)(g) → Cu(iPr-amd)*", "rev-vdW-DF2": -2.94, "r²SCAN+rVV10": -3.56, "optB88-vdW": -3.12, "RPBE": -1.17, "range": "2.39 eV, 89% of their mean size (0.62 eV without RPBE)", "signs": "agree"}, "formation_energy_eV": {"reaction": "Cu(solid) + 8 CH4(g) + 2 NH3(g) → Cu(iPr-amd)* + 10.5 H2(g)", "rev-vdW-DF2": 6.64, "r²SCAN+rVV10": 7.33, "optB88-vdW": 6.34, "RPBE": 9.69, "range": "3.35 eV, 45% of their mean size (0.99 eV without RPBE)", "signs": "agree"}, "desorption": {"about": "Whole, by detailed balance with an ideal gas, assuming that every collision sticks with no barrier, on 15 sites a nm². It may react sooner. The adsorbate's atoms vibrate harmonically on a rigid slab, with imaginary modes and those under 50 cm⁻¹ raised to that, which understates the entropy of what is loosely bound.", "°C": [200, 300, 400], "rev-vdW-DF2_zero_point_change_on_adsorbing_eV": 0.03, "free_energy_of_adsorption_at_10_Pa_eV": {"rev-vdW-DF2": [-1.42, -1.12, -0.82], "r²SCAN+rVV10": [-2.05, -1.74, -1.44], "optB88-vdW": [-1.6, -1.3, -1.0], "RPBE": [0.34, 0.65, 0.95]}, "log10_rate_constant_per_s": {"rev-vdW-DF2": [-11.4, -6.1, -2.4], "r²SCAN+rVV10": [-18.1, -11.6, -7.1], "optB88-vdW": [-13.3, -7.7, -3.8], "RPBE": [7.4, 9.4, 10.8], "range": [25.5, 21.0, 17.9], "range_without_RPBE": [6.7, 5.5, 4.7]}}, "in_rev-vdW-DF2": {"bonded": "Cu to 3 Cu; N to 1 Cu", "bonds_to_the_slab_Å": {"Cu1–Cu(s)": [2.35, 2.36, 2.47], "N7–Cu(s)": [2.02]}, "own_bonds_Å": {"C2–C6": 1.52, "C6–N7": 1.34, "N7–C8": 1.48, "C8–C10": 1.53, "C8–C14": 1.53, "Cu1–N18": 1.89, "C6–N18": 1.34, "N18–C19": 1.47, "C19–C21": 1.53, "C19–C25": 1.53}, "bader_charge_e": -0.15, "bader_charges_e": {"Cu1": 0.3, "C2": 0.01, "C6": 1.01, "N7": -1.08, "C8": 0.34, "C10": 0.02, "C14": 0.01, "N18": -1.1, "C19": 0.36, "C21": 0.01, "C25": 0.01}, "work_function_eV": {"clean": 5.04, "with_it": 4.11}, "d_band_centre_of_the_bonded_atoms_when_clean_eV": -2.45, "largest_move_of_a_slab_atom_Å": 0.49, "wavenumbers_cm-1": "28 42 50 56 75 89 95 106 133 139 151 174 181 199 216 226 234 261 271 319 343 378 409 421 478 484 525 567 687 769 825 859 889 898 913 924 928 987 1006 1025 1092 1107 1111 1131 1154 1161 1246 1273 1277 1307 1339 1341 1354 1360 1363 1378 1403 1420 1421 1424 1432 1435 1436 1441 1444 1451 1469 2655 2890 2904 2912 2924 2935 2972 2978 2980 2984 3002 3005 3006 3013 3020 3051 3078", "poses_and_their_eV_above_it_on_the_structures_mesh": [["Cu to 3 Cu; N to 1 Cu", 0.0], ["Cu to 3 Cu; N to 2 Cu", 0.07], ["Cu to 3 Cu; N to 2 Cu", 0.11]], "structure_Å": "Cu1 0.00 0.00 1.79; C2 -1.07 2.89 4.69; H3 -0.27 3.48 5.14; H4 -1.90 3.58 4.47; H5 -1.42 2.17 5.43; C6 -0.60 2.22 3.41; N7 0.04 2.94 2.47; C8 0.76 4.18 2.84; H9 1.20 4.51 1.86; C10 1.98 3.91 3.72; H11 1.71 3.59 4.73; H12 2.59 4.83 3.80; H13 2.60 3.13 3.26; C14 -0.08 5.39 3.28; H15 -1.03 5.44 2.73; H16 0.48 6.31 3.06; H17 -0.30 5.40 4.36; N18 -0.84 0.92 3.22; C19 -1.82 0.17 4.03; H20 -1.66 0.39 5.10; C21 -3.25 0.56 3.65; H22 -3.98 0.01 4.27; H23 -3.43 1.64 3.77; H24 -3.44 0.30 2.59; C25 -1.60 -1.33 3.85; H26 -2.28 -1.89 4.50; H27 -0.57 -1.61 4.10; H28 -1.80 -1.64 2.81; Cu(s) -1.32 0.49 -0.09; Cu(s) 0.05 -1.71 0.01; Cu(s) 1.38 0.48 -0.06; Cu(s) 0.02 2.61 0.48"}, "run_times": ["a search for a fragment's poses with the learned potential PET-MAD (128 atoms): 1,737 s on 16 vCPUs (AMD EPYC).", "relaxations with a learned potential, and not DFT (128 atoms): 56 s on one shared H100.", "rev-vdW-DF2 relaxation of a slab, 5 runs (100 to 128 atoms): 52 to 1,339 s each on 16 vCPUs (AMD EPYC, Intel Xeon).", "rev-vdW-DF2 single point on a slab, with a search for lower electronic states, 4 runs (100 to 128 atoms): 39 to 812 s each on 16 vCPUs (AMD EPYC, Intel Xeon).", "r²SCAN+rVV10 single point on a slab, with a search for lower electronic states, 2 runs (100 to 128 atoms): 264 to 502 s each on 16 vCPUs (AMD EPYC, Intel Xeon).", "optB88-vdW single point on a slab, with a search for lower electronic states, 2 runs (100 to 128 atoms): 160 to 194 s each on 16 vCPUs (Intel Xeon).", "RPBE single point on a slab, with a search for lower electronic states, 2 runs (100 to 128 atoms): 109 to 118 s each on 16 vCPUs (AMD EPYC, Intel Xeon).", "rev-vdW-DF2 force constants of an adsorbate by finite differences in the DFT code, 5 runs (128 atoms): 989 to 1,685 s each on 16 vCPUs (AMD EPYC, Intel Xeon)."]}